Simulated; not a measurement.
{"formula": "TlSmS2", "space_group": "R-3m", "property": "infrared spectrum", "method": {"name": "r²SCAN+rVV10, from the harmonic vibrations at Γ and the Born charges, with the response to a field in r²SCAN", "program": "our DFT code", "known_error": "In our tests of r²SCAN on 200 measured infrared and Raman lines of 41 crystals, half of the frequencies were within 1.6% and nine in ten within 7%, soft ones worst, but no intensity was compared with a measurement; none of those tests used our PAW files with 4f in the core."}, "notes": ["By symmetry, the optical modes are A1g + Eg, seen in Raman spectra alone; and 2A2u + 2Eu, seen in infrared spectra alone.", "Only a few kinds of bond are examined in naming a mode's motion, so it may also stretch others.", "The lines are at their harmonic, transverse frequencies. Stability away from Γ wasn't calculated. Intensities are areas, averaged over directions and for a mole of the formula as it's written. A relative one has the largest as 100, and is null where symmetry forbids the line. Brackets give the direction of the field that is absorbed. Only the main shares of the kinetic energy are given.", "The values leave out spin–orbit coupling.", "The remaining notes are on the crystal's structure and ground state.", "Sm is calculated as trivalent, with its 4f electrons held in the core, so their moment and levels are left out. Its PAW file is pslibrary's, regenerated with an added f projector that was set by agreement with VASP.", "Sm's empty 4f level may really lie below the conduction band, and narrow the gap.", "The gap in r²SCAN+rVV10 is typically 20 to 30% too narrow, by our tests.", "The ground state's values with spin–orbit coupling are our DFT code's without it, plus the changes that VASP finds in r²SCAN, since our DFT code can't add it with our PAW files that hold 4f electrons in the core."], "values": {"infrared_active_lines": 4, "strongest_line_cm-1": 173, "its_intensity_km_per_mol": 1344, "total_intensity_km_per_mol": 2010, "highest_polar_longitudinal_frequency_cm-1": 284, "lines": [{"frequency_cm-1": 46, "symmetry": "Eu (⊥ c)", "relative_intensity": 2, "raman_active": false, "kinetic_energy": "Tl 51%, Sm 39%"}, {"frequency_cm-1": 74, "symmetry": "A2u (∥ c)", "relative_intensity": 13, "raman_active": false, "kinetic_energy": "Tl 50%, S 27%, Sm 23%"}, {"frequency_cm-1": 173, "symmetry": "Eu (⊥ c)", "relative_intensity": 100, "raman_active": false, "kinetic_energy": "S 74%, Sm 25%", "motion": "stretches Sm–S"}, {"frequency_cm-1": 207, "symmetry": "A2u (∥ c)", "relative_intensity": 35, "raman_active": false, "kinetic_energy": "S 58%, Sm 41%", "motion": "stretches Sm–S"}, {"frequency_cm-1": 216, "symmetry": "Eg", "relative_intensity": null, "raman_active": true, "kinetic_energy": "S 100%", "motion": "stretches Sm–S"}, {"frequency_cm-1": 268, "symmetry": "A1g", "relative_intensity": null, "raman_active": true, "kinetic_energy": "S 100%"}]}, "structure": {"cell": {"a": 4.081, "c": 22.326}, "sites": [["Tl", "3a", 0, 0, 0], ["Sm", "3b", 0, 0, 0.5], ["S", "6c", 0, 0, 0.2349]], "relaxed_in": "r²SCAN+rVV10", "starting_structure": "a calculated one from the Materials Project"}, "ground_state": {"method": "r²SCAN+rVV10", "program": "our DFT code", "energy_above_hull_meV_per_atom": 0, "magnetic_order_without_4f_moments": "none"}, "notes_on_the_results": {"notes": ["The Born charges, as means over directions and each element's atoms, are 2.13 for Tl, 3.87 for Sm and −3.00 for S. A line's dipole needn't follow from the mean Born charges, since their principal values run from 1.67 to 3.04 for Tl and from 2.94 to 4.33 for Sm."]}, "run_times": {"this_property": ["Our DFT code, r²SCAN+rVV10 finite-difference Γ-point phonons with their ground state (4 atoms, 196 k-points): 43 s on 16 vCPUs (AMD EPYC).", "Our DFT code, r²SCAN DFPT permittivity and Born charges with their ground state (4 atoms, 196 k-points, 256-point k-mesh for the field's response in a reduced basis, 1,920-point k-mesh for the sum of the electric susceptibility): 3.8 min on 4 vCPUs (Intel Xeon 6975P-C).", "Together these used 26 vCPU-minutes."]}}